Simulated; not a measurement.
{"formula": "Rb2Sn2O3", "space_group": "R-3m", "property": "Seebeck coefficient against doping and temperature", "of": {"carriers": "electrons"}, "method": {"name": "Boltzmann equation at a constant relaxation time, on HSE06's bands with spin–orbit coupling, as our own script fitted them to its levels and r²SCAN's", "program": "The DFT code and BoltzTraP2 26.3.1", "known_error": "In our only tests with gaps over 1 eV in r²SCAN, on three oxides and TiCoSb, whose gaps reach 2.2 eV, it fell short of all 14 measured coefficients, typically by a third."}, "notes": ["BoltzTraP2 interpolated the bands from 76 k-points that symmetry leaves distinct, and misses further points near the edges by about 1 meV.", "Each mass is that of one parabolic band with as many electrons and the same conductivity or Seebeck coefficient.", "The values without an axis are for grains of all orientations side by side.", "While one sign of carrier conducts, the coefficient depends on how the relaxation time changes with energy, and not on its length. The second set of values has scattering in proportion to the density of states, which in doped crystals missed measurements by more, nearly always falling short, and sometimes had the wrong sign.", "Doping only moves the Fermi level in the static crystal's bands, which is crude at 10²¹ per cm³. Phonon drag and polarons are left out, and whether the crystal can be so doped or so heated isn't calculated.", "The remaining notes are on the crystal's structure and ground state.", "The gap in r²SCAN is typically 20 to 30% too narrow, by our tests."], "caution": "Some of these results are doubtful; see the notes after them.", "values": {"net_doping_per_cm3": [1e+18, 1e+19, 1e+20, 1e+21], "seebeck_coefficient_microvolt_per_K": {"300 K": [-367, -185, -78, -27], "600 K": [-490, -299, -149, -56], "900 K": [-572, -378, -205, -87]}, "seebeck_coefficient_with_scattering_by_density_of_states_microvolt_per_K": {"300 K": [-299, -122, -26, -12], "600 K": [-402, -211, -71, -19], "900 K": [-471, -277, -116, -26]}, "seebeck_coefficient_by_axis_microvolt_per_K": {"a": {"300 K": [-362, -180, -76, -27], "600 K": [-484, -294, -147, -56], "900 K": [-568, -374, -204, -87]}, "c": {"300 K": [-384, -202, -84, -28], "600 K": [-507, -314, -154, -57], "900 K": [-583, -387, -209, -86]}}, "conductivity_over_relaxation_time_1e18_per_ohm_m_s": {"300 K": [0.069, 0.64, 5.0, 45], "600 K": [0.057, 0.56, 5.0, 44], "900 K": [0.052, 0.51, 4.9, 43]}, "conductivity_over_relaxation_time_by_axis_1e18_per_ohm_m_s": {"a": {"300 K": [0.08, 0.74, 5.4, 48], "600 K": [0.064, 0.62, 5.3, 47], "900 K": [0.057, 0.56, 5.2, 46]}, "c": {"300 K": [0.045, 0.45, 4.3, 39], "600 K": [0.044, 0.43, 4.2, 38], "900 K": [0.042, 0.42, 4.1, 37]}}, "undoped_seebeck_coefficient_microvolt_per_K": {"900 K": 236}, "undoped_seebeck_coefficient_with_scattering_by_density_of_states_microvolt_per_K": {"900 K": 602}, "undoped_seebeck_coefficient_by_axis_microvolt_per_K": {"a": {"900 K": 233}, "c": {"900 K": 243}}, "undoped_conductivity_over_relaxation_time_1e18_per_ohm_m_s": {"900 K": 0.0001}, "undoped_conductivity_over_relaxation_time_by_axis_1e18_per_ohm_m_s": {"a": {"900 K": 0.00011}, "c": {"900 K": 8.3e-05}}, "undoped_carriers_of_each_sign_per_cm3": {"900 K": 740000000000000.0}, "fermi_level_above_the_conduction_band_bottom_eV": {"300 K": [-0.04, 0.03, 0.16, 0.49], "600 K": [-0.16, -0.03, 0.14, 0.49], "900 K": [-0.3, -0.11, 0.1, 0.47]}, "conductivity_mass_in_electron_masses": {"300 K": [0.41, 0.44, 0.56, 0.63], "600 K": [0.49, 0.51, 0.57, 0.64], "900 K": [0.54, 0.55, 0.58, 0.66]}, "seebeck_mass_in_electron_masses": {"300 K": [0.37, 0.39, 0.59, 0.91], "600 K": [0.49, 0.5, 0.65, 0.95], "900 K": [0.61, 0.63, 0.72, 1.0]}, "highest_power_factor_over_relaxation_time_1e10_W_per_m_K2_s": {"300 K": 4.1, "600 K": 15, "900 K": 32}, "doping_at_that_power_factor_per_cm3": {"300 K": 3e+20, "600 K": 4e+20, "900 K": 1e+21}, "seebeck_coefficient_at_that_power_factor_microvolt_per_K": {"300 K": -55, "600 K": -85, "900 K": -87}, "with_a_coefficient_of_at_least_100_microvolt_per_K": {"highest_power_factor_over_relaxation_time_1e10_W_per_m_K2_s": {"300 K": 2.6, "600 K": 14, "900 K": 31}, "doping_at_that_power_factor_per_cm3": {"300 K": 5e+19, "600 K": 3e+20, "900 K": 7e+20}, "seebeck_coefficient_at_that_power_factor_microvolt_per_K": {"300 K": -100, "600 K": -101, "900 K": -101}}, "gap_of_these_bands_eV": 1.65}, "structure": {"cell": {"a": 6.111, "c": 15.128}, "sites": [["Rb", "3a", 0, 0, 0], ["Rb", "3b", 0, 0, 0.5], ["Sn", "6c", 0, 0, 0.2357], ["O", "9d", 0.5, 0, 0.5]], "relaxed_in": "r²SCAN", "starting_structure": "a measured one from the Crystallography Open Database"}, "ground_state": {"method": "r²SCAN", "program": "dft", "energy_above_hull_meV_per_atom": 0, "magnetic_order": "none"}, "notes_on_the_results": {"notes": ["The bands are r²SCAN's, corrected by a fit to HSE06's own levels at 44 k-points. Near the edges the fit misses a point that is left out of it by about 1 meV, on average.", "The bands have a gap of 1.65 eV, against a gap of 1.27 eV in r²SCAN with spin–orbit coupling.", "Within 0.3 eV of their bottom, the conduction bands have minima at Γ (one valley) and at Γ (one valley, 0.18 eV higher).", "The undoped values hang on the gap, and the coefficient above all on the assumption that electrons and holes have the same relaxation time. At 900 K they hold only for a perfect crystal, since a real one's defects can outnumber so few carriers. At 900 K the coefficient can be tens of μV/K off, since the sums count no state over 18 kT from the Fermi level. At 300 and 600 K the gap is too wide for the sums to give them.", "The highest power factor is sought among the dopings of 10¹⁷ to 10²¹ per cm³ that give the coefficient the carriers' own sign, and leave the Fermi level within 0.5 eV of the gap. At 900 K it is still rising at one of those limits. At 300, 600 and 900 K its coefficient is under 100 μV/K in size, so the carriers' own conduction of heat would leave a poor thermoelectric."]}, "run_times": {"this_property": ["r²SCAN+SOC single point with band energies, 2 runs (7 atoms, 4×4×4 k-mesh): 8 s (bands at 32 k-points) and 8 s (bands at 46 k-points) on 16 vCPUs (AMD EPYC).", "r²SCAN+SOC single point with band energies, 2 runs (7 atoms, 4×4×4 k-mesh): 7 s (bands at 10 k-points) and 25 s (bands at 22 k-points) on 4 vCPUs (Intel Xeon).", "Gaussian-process model of a hybrid's correction to the bands, 3 runs: 1 s each on 4 vCPUs (Intel Xeon), summing to 3 s.", "HSE06+SOC single point with band energies, 2 runs (7 atoms, 50 k-points, light settings): 41 s (bands at 15 k-points) and 55 s (bands at 19 k-points) on 16 vCPUs.", "BoltzTraP2, band interpolation and Boltzmann transport (7 atoms, 3 bands, 76 irreducible k-points): 3 s on 4 vCPUs (Intel Xeon).", "BoltzTraP2, band interpolation and search for valleys (7 atoms, 3 bands, 76 irreducible k-points): 2 s on 4 vCPUs (Intel Xeon).", "Together these used 33 vCPU-minutes."]}}